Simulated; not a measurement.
{"formula": "CsXeF7", "space_group": "P2_13", "property": "infrared spectrum", "method": {"name": "r²SCAN, from the harmonic vibrations at Γ and the Born charges", "program": "dft", "known_error": "In our tests of r²SCAN on 200 measured infrared and Raman lines of 41 crystals, half of the frequencies were within 1.6% and nine in ten within 7%, soft ones worst, but no intensity was compared with a measurement."}, "notes": ["By symmetry, the optical modes are 9A + 9E, seen in Raman spectra alone; and 26T, seen in both Raman and infrared spectra.", "Only a few kinds of bond are examined in naming a mode's motion, so it may also stretch others.", "The lines are at their harmonic, transverse frequencies. Stability away from Γ wasn't calculated. Intensities are areas, averaged over directions and for a mole of the formula as it's written. A relative one has the largest as 100, and is null where symmetry forbids the line. Only the main shares of the kinetic energy are given.", "The values leave out spin–orbit coupling.", "The remaining notes are on the crystal's structure and ground state.", "The gap of a halide in r²SCAN is typically 25 to 35% too narrow, by our tests.", "With spin–orbit coupling a gap in r²SCAN is usually too narrow, so it needn't be nearer the real one than the gap without."], "caution": "The crystal's structure or ground state is in some doubt; see the notes after the results.", "structure": {"cell": {"a": 8.523}, "sites": [["Cs", "4a", 0.1008, 0.1008, 0.1008], ["Xe", "4a", 0.4024, 0.4024, 0.4024], ["F", "4a", 0.5432, 0.5432, 0.5432], ["F", "12b", 0.0868, 0.8208, 0.8464], ["F", "12b", 0.1082, 0.6986, 0.113]], "relaxed_in": "r²SCAN", "starting_structure": "a calculated one from the Materials Project"}, "values": {"infrared_active_lines": 26, "strongest_line_cm-1": 475, "its_intensity_km_per_mol": 1618, "total_intensity_km_per_mol": 2273, "highest_polar_longitudinal_frequency_cm-1": 568, "lines": [{"frequency_cm-1": 36, "symmetry": "E", "relative_intensity": null, "raman_active": true, "kinetic_energy": "Xe 44%, F 42%", "motion": "shifts XeF₇ groups"}, {"frequency_cm-1": 40, "symmetry": "T", "relative_intensity": 0, "raman_active": true, "kinetic_energy": "Cs 39%, Xe 31%, F 30%"}, {"frequency_cm-1": 42, "symmetry": "A", "relative_intensity": null, "raman_active": true, "kinetic_energy": "Cs 52%, F 28%, Xe 20%"}, {"frequency_cm-1": 43, "symmetry": "T", "relative_intensity": 0, "raman_active": true, "kinetic_energy": "Cs 65%, F 32%"}, {"frequency_cm-1": 45, "symmetry": "T", "relative_intensity": 1, "raman_active": true, "kinetic_energy": "F 52%, Xe 32%, Cs 15%", "motion": "shifts XeF₇ groups"}, {"frequency_cm-1": 48, "symmetry": "E", "relative_intensity": null, "raman_active": true, "kinetic_energy": "Cs 74%, F 21%"}, {"frequency_cm-1": 56, "symmetry": "T", "relative_intensity": 0, "raman_active": true, "kinetic_energy": "Cs 52%, F 34%"}, {"frequency_cm-1": 56, "symmetry": "A", "relative_intensity": null, "raman_active": true, "kinetic_energy": "Cs 43%, F 30%, Xe 27%", "motion": "shifts XeF₇ groups"}, {"frequency_cm-1": 61, "symmetry": "T", "relative_intensity": 3, "raman_active": true, "kinetic_energy": "F 47%, Cs 38%, Xe 15%"}, {"frequency_cm-1": 66, "symmetry": "E", "relative_intensity": null, "raman_active": true, "kinetic_energy": "F 88%", "motion": "turns XeF₇ groups"}, {"frequency_cm-1": 68, "symmetry": "T", "relative_intensity": 1, "raman_active": true, "kinetic_energy": "F 61%, Cs 34%"}, {"frequency_cm-1": 75, "symmetry": "T", "relative_intensity": 0, "raman_active": true, "kinetic_energy": "F 80%, Cs 16%", "motion": "turns XeF₇ groups"}, {"frequency_cm-1": 82, "symmetry": "A", "relative_intensity": null, "raman_active": true, "kinetic_energy": "F 95%", "motion": "turns XeF₇ groups"}, {"frequency_cm-1": 85, "symmetry": "T", "relative_intensity": 0, "raman_active": true, "kinetic_energy": "F 92%", "motion": "turns XeF₇ groups"}, {"frequency_cm-1": 88, "symmetry": "E", "relative_intensity": null, "raman_active": true, "kinetic_energy": "F 96%", "motion": "bends XeF₇ groups"}, {"frequency_cm-1": 103, "symmetry": "T", "relative_intensity": 0, "raman_active": true, "kinetic_energy": "F 90%", "motion": "bends XeF₇ groups"}, {"frequency_cm-1": 110, "symmetry": "T", "relative_intensity": 0, "raman_active": true, "kinetic_energy": "F 95%", "motion": "bends XeF₇ groups"}, {"frequency_cm-1": 206, "symmetry": "T", "relative_intensity": 0, "raman_active": true, "kinetic_energy": "F 89%", "motion": "bends XeF₇ groups"}, {"frequency_cm-1": 214, "symmetry": "T", "relative_intensity": 0, "raman_active": true, "kinetic_energy": "F 85%", "motion": "bends XeF₇ groups"}, {"frequency_cm-1": 217, "symmetry": "E", "relative_intensity": null, "raman_active": true, "kinetic_energy": "F 87%", "motion": "bends XeF₇ groups"}, {"frequency_cm-1": 240, "symmetry": "T", "relative_intensity": 0, "raman_active": true, "kinetic_energy": "F 100%", "motion": "bends XeF₇ groups"}, {"frequency_cm-1": 244, "symmetry": "A", "relative_intensity": null, "raman_active": true, "kinetic_energy": "F 100%", "motion": "bends XeF₇ groups"}, {"frequency_cm-1": 264, "symmetry": "T", "relative_intensity": 0, "raman_active": true, "kinetic_energy": "F 90%", "motion": "bends XeF₇ groups"}, {"frequency_cm-1": 267, "symmetry": "A", "relative_intensity": null, "raman_active": true, "kinetic_energy": "F 85%", "motion": "bends XeF₇ groups"}, {"frequency_cm-1": 267, "symmetry": "T", "relative_intensity": 0, "raman_active": true, "kinetic_energy": "F 97%", "motion": "bends XeF₇ groups"}, {"frequency_cm-1": 268, "symmetry": "E", "relative_intensity": null, "raman_active": true, "kinetic_energy": "F 99%", "motion": "bends XeF₇ groups"}, {"frequency_cm-1": 272, "symmetry": "T", "relative_intensity": 0, "raman_active": true, "kinetic_energy": "F 98%", "motion": "bends XeF₇ groups"}, {"frequency_cm-1": 297, "symmetry": "T", "relative_intensity": 0, "raman_active": true, "kinetic_energy": "F 100%", "motion": "bends XeF₇ groups"}, {"frequency_cm-1": 302, "symmetry": "A", "relative_intensity": null, "raman_active": true, "kinetic_energy": "F 99%", "motion": "bends XeF₇ groups"}, {"frequency_cm-1": 329, "symmetry": "T", "relative_intensity": 0, "raman_active": true, "kinetic_energy": "F 99%", "motion": "bends XeF₇ groups"}, {"frequency_cm-1": 329, "symmetry": "E", "relative_intensity": null, "raman_active": true, "kinetic_energy": "F 98%", "motion": "bends XeF₇ groups"}, {"frequency_cm-1": 333, "symmetry": "T", "relative_intensity": 0, "raman_active": true, "kinetic_energy": "F 99%", "motion": "bends XeF₇ groups"}, {"frequency_cm-1": 384, "symmetry": "A", "relative_intensity": null, "raman_active": true, "kinetic_energy": "F 86%", "motion": "stretches Xe–F antisymmetrically"}, {"frequency_cm-1": 390, "symmetry": "T", "relative_intensity": 18, "raman_active": true, "kinetic_energy": "F 88%", "motion": "stretches Xe–F antisymmetrically"}, {"frequency_cm-1": 438, "symmetry": "E", "relative_intensity": null, "raman_active": true, "kinetic_energy": "F 90%", "motion": "stretches Xe–F antisymmetrically"}, {"frequency_cm-1": 438, "symmetry": "T", "relative_intensity": 9, "raman_active": true, "kinetic_energy": "F 91%", "motion": "stretches Xe–F antisymmetrically"}, {"frequency_cm-1": 464, "symmetry": "T", "relative_intensity": 0, "raman_active": true, "kinetic_energy": "F 99%", "motion": "stretches Xe–F antisymmetrically"}, {"frequency_cm-1": 475, "symmetry": "T", "relative_intensity": 100, "raman_active": true, "kinetic_energy": "F 75%, Xe 25%", "motion": "stretches Xe–F antisymmetrically"}, {"frequency_cm-1": 477, "symmetry": "A", "relative_intensity": null, "raman_active": true, "kinetic_energy": "F 80%, Xe 20%", "motion": "stretches Xe–F antisymmetrically"}, {"frequency_cm-1": 485, "symmetry": "E", "relative_intensity": null, "raman_active": true, "kinetic_energy": "F 77%, Xe 23%", "motion": "stretches Xe–F antisymmetrically"}, {"frequency_cm-1": 503, "symmetry": "T", "relative_intensity": 2, "raman_active": true, "kinetic_energy": "F 77%, Xe 23%", "motion": "stretches Xe–F antisymmetrically"}, {"frequency_cm-1": 516, "symmetry": "T", "relative_intensity": 2, "raman_active": true, "kinetic_energy": "F 72%, Xe 28%", "motion": "stretches Xe–F antisymmetrically"}, {"frequency_cm-1": 544, "symmetry": "A", "relative_intensity": null, "raman_active": true, "kinetic_energy": "F 98%", "motion": "stretches Xe–F symmetrically"}, {"frequency_cm-1": 547, "symmetry": "T", "relative_intensity": 2, "raman_active": true, "kinetic_energy": "F 95%", "motion": "stretches Xe–F symmetrically"}]}, "ground_state": {"method": "r²SCAN", "program": "dft", "energy_above_hull_meV_per_atom": 0, "magnetic_order": "none"}, "notes_on_the_results": {"notes": ["The Born charges, as means over directions and each element's atoms, are 1.42 for Cs, 5.25 for Xe and −0.95 for F. A line's dipole needn't follow from the mean Born charges, since their principal values run from −2.11 to −0.36 for F. A flat surface's strongest phonon polariton, at which the permittivity is −1, lies at 535 cm⁻¹.", "The remaining notes are on the crystal's structure and ground state.", "The ground state's band edges weren't searched for again with spin–orbit coupling, so its gap with that may be too wide."]}, "run_times": {"this_property": ["r²SCAN DFPT Γ-point phonons, permittivity and Born charges with their ground state (36 atoms, 3×3×3 k-mesh, further k-points of its own for the field's response): 4.2 min on 16 vCPUs (Intel Xeon)."]}}